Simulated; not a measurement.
{"formula": "LiNdGe2", "space_group": "Pnma", "property": "electric field gradients and quadrupole couplings", "method": {"name": "r²SCAN", "program": "our DFT code", "known_error": "In our tests on 74 crystals, 83 quadrupole couplings of various elements lay typically 10% from the measured ones, and within 25% four times in five, though small ones can be far off."}, "notes": ["The gradients are for atoms at rest. Vzz is the tensor's principal value of largest size. A coupling is the size of eQVzz/h, for the isotope's tabulated quadrupole moment Q (Stone, IAEA, INDC(NDS)-0833, 2021). A site's number counts its element's sites in the structure's order.", "In our tests on five metals of lanthanides with 4f in the core, each relaxed in both codes, our DFT code's and VASP's gradients at atoms other than the lanthanide and Pt differed by up to a quarter, and small ones and their asymmetries by more.", "Any hyperfine field from the 4f moments of Nd is left out.", "The remaining notes are on the crystal's structure and ground state.", "Nd is calculated as trivalent, with its 4f electrons held in the core, so their moment and levels are left out. Its PAW file is pslibrary's, regenerated with an added f projector that was set by agreement with VASP."], "caution": "Some of these results are doubtful; see the notes after them.", "values": {"sites": {"Li": {"Vzz_1e21_V_per_m2": -0.03}, "Nd": {"Vzz_1e21_V_per_m2": null}, "Ge1": {"Vzz_1e21_V_per_m2": -8.42, "asymmetry": 0.38, "isotope": "73Ge", "quadrupole_coupling_size_MHz": 39.9, "highest_NQR_line_MHz": 6.57}, "Ge2": {"Vzz_1e21_V_per_m2": -8.68, "asymmetry": 0.49, "isotope": "73Ge", "quadrupole_coupling_size_MHz": 41.2, "highest_NQR_line_MHz": 6.73}}}, "structure": {"cell": {"a": 7.842, "b": 3.941, "c": 10.694}, "sites": [["Li", "4c", 0.0093, 0.25, 0.1098], ["Nd", "4c", 0.3613, 0.25, 0.8648], ["Ge", "4c", 0.2772, 0.25, 0.5677], ["Ge", "4c", 0.3436, 0.25, 0.1831]], "relaxed_in": "r²SCAN", "starting_structure": "a measured one from the Crystallography Open Database"}, "ground_state": {"method": "r²SCAN", "program": "our DFT code", "energy_above_hull_meV_per_atom": 0, "magnetic_order_without_4f_moments": "none"}, "notes_on_the_results": {"notes": ["In 10²¹ V/m², Vzz comes out as +9.69 (asymmetry 0.98) at Nd. That isn't given as a value, since the 4f electrons are frozen as a round shell, which leaves out their own gradient.", "At Ge1 and Ge2, a coarser mesh of k-points may change the gradient by up to a quarter, or by 0.04 × 10²¹ V/m² where it is small.", "At Li the asymmetry comes out as 0.43, with Vzz towards a neighbouring Ge, and 7Li's coupling and highest NQR line as 0.028 and 0.014 MHz. Only Vzz is given as a value, and it shows only that the gradient is near zero, since in a metal so small a one may be mostly the k-mesh's noise.", "Where the asymmetry is near 1, Vzz's sign and axis say little."]}, "run_times": {"this_property": ["Our DFT code, r²SCAN single point with electric field gradients, 2 runs (16 atoms): 13 s (300 k-points) and 16 s (560 k-points) on 16 vCPUs (AMD EPYC)."]}}